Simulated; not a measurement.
{"formula": "C14H12CoN4O5", "space_group": "C2/m", "property": "orbital make-up of the electronic states", "method": {"name": "r²SCAN+rVV10, with Löwdin's projections of the states", "program": "our DFT code", "known_error": "In our tests on 61 crystals, our DFT code and VASP agreed within 0.05 eV on a centre and 1 point on a share nine times in ten, but another choice of orbitals often changes a share by 10 to 60% of itself, and typically moves a centre by 0.1 eV, or by 0.3 for an early metal's d and 0.7 for a metal's p."}, "notes": ["Our DFT code projects the states on free atoms' orbitals, made orthogonal by Löwdin's method, and our own script averages over energy, so counts and shares are approximate.", "A shell's centre is the mean energy of the middle 80% of its filled states, over all its element's atoms, and its marks are the means around their 10% and 90% points. Its count includes its share of the bonds, so a formally empty shell has one too.", "Energies are from the valence-band top, and states are counted down to −12 eV. A shell may have gaps between its marks, so its centre is a mean and needn't be a level. Weight in a distant band can pull a mark far out, and the centre too.", "The shares of the highest filled and the lowest empty state are means over any states that are degenerate with them. Those within 0.3 eV can differ, since a flatter band nearby can outweigh that state.", "The rest of the states lies in shells that aren't named, such as most elements' outer s, or in no orbital, as between the atoms. Most metals' empty p shells aren't projected on, so their neighbours' counts and shares take in part of that weight.", "The remaining notes are on the crystal's structure and ground state.", "r²SCAN makes azides too stable beside N₂. So an azide can seem stable though the real one would release energy by giving off N₂.", "Without a U, the gap in r²SCAN+rVV10 of a compound with moments on an open d shell can be several times too narrow.", "r²SCAN+rVV10 can choose the wrong magnetic order, or give one to a crystal that really has none."], "caution": "Some of these results are doubtful; see the notes after them.", "structure": {"cell": {"a": 26.124, "b": 7.227, "c": 7.58, "beta": 97.69}, "sites": [["Co", "4e", 0.25, 0.25, 0], ["C", "4i", 0.0069, 0, 0.2586], ["C", "4i", 0.0625, 0, 0.3251], ["C", "4i", 0.0978, 0, 0.8913], ["C", "4i", 0.1533, 0, 0.9747], ["C", "4i", 0.2254, 0, 0.4657], ["C", "4i", 0.2383, 0, 0.6689], ["C", "8j", 0.0202, 0.1661, 0.778], ["C", "8j", 0.0717, 0.1664, 0.8514], ["C", "8j", 0.0907, 0.1649, 0.3542], ["C", "8j", 0.1433, 0.1617, 0.4002], ["O", "4i", 0.3668, 0, 0.8516], ["O", "8j", 0.1746, 0.1557, 1.0071], ["O", "8j", 0.2421, 0.1558, 0.7419], ["N", "4i", 0.1691, 0, 0.4201], ["N", "4i", 0.2818, 0, 0.0958], ["N", "4i", 0.3164, 0, 0.2173], ["N", "4i", 0.3493, 0, 0.3347], ["H", "8j", 0.001, 0.2978, 0.7517], ["H", "8j", 0.0732, 0.2998, 0.3353], ["H", "8j", 0.0918, 0.2962, 0.8795], ["H", "8j", 0.1495, 0.3939, 0.1005], ["H", "8j", 0.166, 0.2866, 0.4184], ["H", "8j", 0.2401, 0.1235, 0.4074]], "relaxed_in": "r²SCAN+rVV10", "starting_structure": "a measured one from the Crystallography Open Database"}, "values": {"filled_shells": {"Co 3d": {"electrons_per_atom": 7.2, "centre_eV": -1.98, "lower_mark_eV": -5.1, "upper_mark_eV": -0.2}, "C 2p": {"electrons_per_atom": 2.5, "centre_eV": -6.53, "lower_mark_eV": -10.4, "upper_mark_eV": -2.9}, "O 2p": {"electrons_per_atom": 4.8, "centre_eV": -5.01, "lower_mark_eV": -9.0, "upper_mark_eV": -2.5}, "N 2p": {"electrons_per_atom": 3.1, "centre_eV": -6.08, "lower_mark_eV": -9.2, "upper_mark_eV": -1.6}, "H 1s": {"electrons_per_atom": 0.6, "centre_eV": -7.52, "lower_mark_eV": -10.5, "upper_mark_eV": -5.0}}, "shares_within_0.3_eV_of_the_valence_band_top_percent": {"Co 3d": 89, "O 2p": 5, "N 2p": 3, "C 2p": 1, "the rest": 1}, "shares_within_0.3_eV_of_the_conduction_band_bottom_percent": {"C 2p": 76, "N 2p": 14, "O 2p": 5, "Co 3d": 2, "H 1s": 1, "the rest": 3}, "shares_of_the_highest_filled_state_percent": {"Co 3d": 88, "O 2p": 8, "N 2p": 3, "the rest": 1}, "shares_of_the_lowest_empty_state_percent": {"C 2p": 78, "N 2p": 12, "O 2p": 5, "H 1s": 1, "Co 3d": 1, "the rest": 4}, "other_spins_edge_below_the_valence_band_top_eV": 0.35, "other_spins_edge_above_the_conduction_band_bottom_eV": 0.01, "top_and_bottom_have_opposite_spins": true}, "ground_state": {"method": "r²SCAN+rVV10", "program": "our DFT code", "energy_above_hull_meV_per_atom": 243, "magnetic_order": "ferromagnetic", "kind_of_order_is_decided_in_this_method": false}, "notes_on_the_results": {"notes": ["What a shell has below the lowest energy that is counted, as in the 2s bands of N, O and F, is left out, so its count can be short. That limit may run through a band here, so the marks and centres of C 2p and H 1s may depend on it.", "The remaining notes are on the crystal's structure and ground state.", "Its volume ends 6% smaller than in the measured structure from which it began. The calculation leaves out thermal and zero-point expansion.", "The magnetic order is undecided, since the lowest states are too close to rank with confidence."]}, "run_times": {"this_property": ["Our DFT code, r²SCAN+rVV10 single point with density of states (72 atoms, 100 k-points, 8×8×8 k-mesh for the density of states, spin-polarised): 8.3 min on 16 vCPUs (AMD EPYC)."]}}